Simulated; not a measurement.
{"material": "amorphous GaYO₃ on Si", "family": "amorphous insulators on silicon, germanium and other cubic channels", "design": {"channel": "Si", "host": "Ga", "guest": "Y", "share": 0.5, "nitrogen": 0}, "what": "one periodic stack of amorphous GaYO₃ and Si(001), with two interfaces", "formula": "Ga24Y24O88Si88", "method": "A stack is periodic, with two abrupt interfaces on Si(001), and has no native oxide, interlayer, hydrogen or fixed charge. The insulator has just enough extra anions to take the electrons of the faces' cut bonds. The insulator was melted and quenched between the faces by the learned potential PET-MAD, with every mass set to 25 u, under restraints that keep the channel whole, its back bonds free of anions, the anions apart and the film unpolarised. Then r²SCAN relaxed it for up to about eight steps at one k-point, with the channel's inner planes held, and lined up the two sides by the potentials at their atoms. The insulator's edges are medians over 6 cells of the glass alone, which PET-MAD quenched and r²SCAN relaxed. They are from PBE0 with 1/ε∞ of exact exchange, in one snapshot of PET-MAD's zero-point and 300 K vibrations. The channel's edges are HSE06's at r²SCAN's lattice, with the valence edge raised as spin–orbit coupling raises r²SCAN's. The code is our DFT code, but for the channel's lattice and spin–orbit shift and the glass's ε∞, which are VASP's.", "check_against_measurements": {"summary": "This method failed its check, against internal photoemission from one group on 12 channels and photoemission from seven groups on silicon. Between channels, a change in the insulator's conduction edge over the channel's valence edge was 0.68 eV off (root mean square), where 0.5 was allowed and predicting no change gives 0.70. A change of insulator was 0.69 eV off for electrons, against 0.64, and 0.87 for holes, against 0.92. Without silica, both were about twice as far off as predicting no change. Against internal photoemission, the conduction edges of insulators other than silica lay 0.5 eV too low on silicon, on average, and 0.5 eV too high on germanium. Barriers for holes were 0.7 eV too high on average, and Al₂O₃'s and HfO₂'s on silicon 0.9 to 2.3 eV too high. Nine of the alloy channels weren't compared, SiGe among them. The channel's gap, which the barrier for electrons subtracts, is unchecked, as are the density, the permittivity and the bonds.", "properties": {}}, "caveats": ["The potential feels no long-range field, and it sets where the ions near the interface end up, and so the interface's dipole. Melting eight pairs again in r²SCAN moved their mean barriers by up to 0.7 eV, and the standard errors leave that out.", "A stack has a gap if r²SCAN gives it over 0.3 eV at its one k-point. The others are averaged in, and the mean is unsound if they are the majority.", "By our own rule, a cell is partly crystallised if its cations' strongest Bragg peak is over half a perfect crystal's. Glassy ones have 0.15 to 0.4 of it, and some lie between.", "The hybrid's gaps of these glasses can miss those of real films by about 2 eV either way. Silica's is 9.9 eV against a measured 8.9 (Afanas'ev and Stesmans, 2000)."], "against_photoemission": "This very pair wasn't compared. In the check's Y₂O₃ on Si, the insulator's conduction edge over the channel's valence edge is 0.13 eV below the median of 2 series of measurements (whose values span 0.4 eV), and the barrier for holes is 0.14 eV below the median of 2 series of measurements (whose values span 0.8 eV). This design may miss by another amount.", "this_stack": {"electron_barrier_ev": 0.723, "hole_barrier_ev": 3.583, "r2scan_gap_at_one_k_point_ev": 0.965}, "mean_of_all_stacks": {"electron_barrier_ev": 1.04, "hole_barrier_ev": 3.266, "percent_with_a_gap": 90.0}, "partly_crystallised": false, "strongest_bragg_peak_of_the_cations": 0.322, "mean_atom_of_the_channel_faces": {"bonds_to_insulator_anions": 2.062, "bonds_to_insulator_cations": 0.0, "bonds_along_the_face": 0.0, "share_with_under_four_bonds": 0.0}, "largest_force_left_ev_angstrom": 0.108, "quench_ps": 13.8, "structure_from_learned_potential": {"lattice_angstrom": [[10.88, 0.0, 0.0], [0.0, 10.88, 0.0], [0.0, 0.0, 31.392]], "sites_fractional": [["Si", 0.981, 0.9627, 0.4286], ["Si", 0.2747, 0.2678, 0.4367], ["Si", 0.9844, 0.4786, 0.4582], ["Si", 0.2648, 0.7671, 0.4342], ["Si", 0.49, 0.9621, 0.4387], ["Si", 0.7638, 0.2734, 0.4345], ["Si", 0.4692, 0.4934, 0.4336], ["Si", 0.7666, 0.7549, 0.4269], ["Si", 0.118, 0.3785, 0.3973], ["Si", 0.385, 0.1221, 0.3954], ["Si", 0.1314, 0.8716, 0.3876], ["Si", 0.3653, 0.6261, 0.3881], ["Si", 0.6252, 0.3852, 0.3921], ["Si", 0.8775, 0.1277, 0.3923], ["Si", 0.6237, 0.8706, 0.3879], ["Si", 0.8904, 0.6125, 0.3916], ["Si", 0.0036, 0.2526, 0.349], ["Si", 0.2552, 0.006, 0.3478], ["Si", 0.0007, 0.7456, 0.3464], ["Si", 0.2406, 0.4952, 0.3479], ["Si", 0.5036, 0.2498, 0.3489], ["Si", 0.7494, 0.0037, 0.3473], ["Si", 0.4972, 0.7471, 0.3457], ["Si", 0.7529, 0.5049, 0.3472], ["Si", 0.125, 0.125, 0.3033], ["Si", 0.375, 0.375, 0.3033], ["Si", 0.125, 0.625, 0.3033], ["Si", 0.375, 0.875, 0.3033], ["Si", 0.625, 0.125, 0.3033], ["Si", 0.875, 0.375, 0.3033], ["Si", 0.625, 0.625, 0.3033], ["Si", 0.875, 0.875, 0.3033], ["Si", 0.0, 0.0, 0.2599], ["Si", 0.25, 0.25, 0.2599], ["Si", 0.0, 0.5, 0.2599], ["Si", 0.25, 0.75, 0.2599], ["Si", 0.5, 0.0, 0.2599], ["Si", 0.75, 0.25, 0.2599], ["Si", 0.5, 0.5, 0.2599], ["Si", 0.75, 0.75, 0.2599], ["Si", 0.125, 0.375, 0.2166], ["Si", 0.375, 0.125, 0.2166], ["Si", 0.125, 0.875, 0.2166], ["Si", 0.375, 0.625, 0.2166], ["Si", 0.625, 0.375, 0.2166], ["Si", 0.875, 0.125, 0.2166], ["Si", 0.625, 0.875, 0.2166], ["Si", 0.875, 0.625, 0.2166], ["Si", 0.0, 0.25, 0.1733], ["Si", 0.25, 0.0, 0.1733], ["Si", 0.0, 0.75, 0.1733], ["Si", 0.25, 0.5, 0.1733], ["Si", 0.5, 0.25, 0.1733], ["Si", 0.75, 0.0, 0.1733], ["Si", 0.5, 0.75, 0.1733], ["Si", 0.75, 0.5, 0.1733], ["Si", 0.125, 0.125, 0.13], ["Si", 0.375, 0.375, 0.13], ["Si", 0.125, 0.625, 0.13], ["Si", 0.375, 0.875, 0.13], ["Si", 0.625, 0.125, 0.13], ["Si", 0.875, 0.375, 0.13], ["Si", 0.625, 0.625, 0.13], ["Si", 0.875, 0.875, 0.13], ["Si", 0.9952, 0.0026, 0.0869], ["Si", 0.2547, 0.249, 0.0851], ["Si", 0.9975, 0.4998, 0.086], ["Si", 0.2478, 0.7566, 0.0863], ["Si", 0.4989, 0.9976, 0.0837], ["Si", 0.7473, 0.2584, 0.0857], ["Si", 0.5014, 0.4988, 0.0849], ["Si", 0.7465, 0.7573, 0.0854], ["Si", 0.1299, 0.3788, 0.0433], ["Si", 0.3775, 0.1236, 0.0382], ["Si", 0.1178, 0.8803, 0.0427], ["Si", 0.3787, 0.634, 0.0447], ["Si", 0.6268, 0.3784, 0.0371], ["Si", 0.8771, 0.1364, 0.0445], ["Si", 0.6258, 0.8787, 0.0371], ["Si", 0.8744, 0.6331, 0.0437], ["Si", 0.0228, 0.2382, 0.9993], ["Si", 0.2207, 0.0196, 0.9985], ["Si", 0.0229, 0.7286, 0.999], ["Si", 0.2385, 0.5278, 0.0027], ["Si", 0.5228, 0.229, 0.9929], ["Si", 0.7411, 0.0335, 0.9999], ["Si", 0.5144, 0.7271, 0.9951], ["Si", 0.7363, 0.5353, 0.9976], ["Y", 0.5341, 0.4761, 0.5916], ["Y", 0.9147, 0.6711, 0.8126], ["Ga", 0.0774, 0.5999, 0.6237], ["O", 0.1711, 0.9449, 0.8046], ["Y", 0.5681, 0.783, 0.6789], ["O", 0.4105, 0.1652, 0.5819], ["O", 0.7786, 0.383, 0.7227], ["O", 0.0747, 0.3889, 0.8767], ["O", 0.3868, 0.4119, 0.5469], ["O", 0.6647, 0.4024, 0.8936], ["O", 0.131, 0.1371, 0.9829], ["O", 0.9125, 0.1797, 0.5149], ["O", 0.7673, 0.6654, 0.6854], ["Ga", 0.7579, 0.9012, 0.7762], ["Ga", 0.81, 0.2655, 0.5526], ["Ga", 0.0532, 0.961, 0.7632], ["Y", 0.2029, 0.3256, 0.9218], ["O", 0.1967, 0.7121, 0.4758], ["O", 0.682, 0.202, 0.47], ["O", 0.8953, 0.5752, 0.8733], ["Y", 0.5611, 0.5779, 0.7921], ["O", 0.0024, 0.2651, 0.681], ["Y", 0.1932, 0.4509, 0.8258], ["O", 0.2445, 0.9385, 0.9562], ["Y", 0.93, 0.9524, 0.9073], ["O", 0.4287, 0.7675, 0.7896], ["O", 0.0174, 0.4263, 0.7762], ["O", 0.4894, 0.5697, 0.4787], ["Ga", 0.2957, 0.6767, 0.7721], ["O", 0.8996, 0.2088, 0.6023], ["O", 0.9983, 0.8115, 0.8604], ["O", 0.2421, 0.8408, 0.6326], ["O", 0.9704, 0.7659, 0.9517], ["O", 0.8547, 0.3849, 0.4565], ["Ga", 0.2057, 0.1112, 0.8354], ["Y", 0.1009, 0.2716, 0.7403], ["Y", 0.774, 0.6527, 0.6108], ["O", 0.0238, 0.985, 0.4774], ["O", 0.1846, 0.1301, 0.6343], ["O", 0.3419, 0.5117, 0.7724], ["O", 0.7268, 0.7656, 0.8092], ["O", 0.8589, 0.8724, 0.4415], ["Ga", 0.1563, 0.8172, 0.8437], ["O", 0.8183, 0.5282, 0.9531], ["O", 0.4876, 0.008, 0.9223], ["O", 0.3768, 0.6971, 0.5513], ["O", 0.5462, 0.5697, 0.7179], ["O", 0.6886, 0.9096, 0.723], ["Y", 0.4168, 0.2428, 0.7742], ["O", 0.5132, 0.1714, 0.7185], ["O", 0.5564, 0.376, 0.7991], ["O", 0.9719, 0.9492, 0.6371], ["O", 0.3018, 0.6989, 0.7139], ["Ga", 0.6611, 0.0483, 0.8536], ["Y", 0.0179, 0.7829, 0.5331], ["O", 0.9283, 0.5966, 0.4857], ["O", 0.3872, 0.8506, 0.4519], ["O", 0.0414, 0.0954, 0.8588], ["O", 0.245, 0.5856, 0.6371], ["O", 0.7008, 0.1119, 0.5537], ["O", 0.5502, 0.6296, 0.8626], ["O", 0.8207, 0.2969, 0.8252], ["O", 0.8332, 0.9889, 0.9642], ["O", 0.4856, 0.9682, 0.669], ["Y", 0.3571, 0.4979, 0.6917], ["O", 0.3076, 0.8508, 0.8695], ["O", 0.3678, 0.387, 0.4503], ["O", 0.9563, 0.6965, 0.5947], ["O", 0.2933, 0.2989, 0.714], ["Y", 0.2743, 0.5461, 0.5108], ["Y", 0.7412, 0.5186, 0.504], ["Y", 0.5359, 0.19, 0.5269], ["Y", 0.8813, 0.3881, 0.8999], ["O", 0.7225, 0.837, 0.6336], ["O", 0.1593, 0.6727, 0.8092], ["Ga", 0.6977, 0.5175, 0.6988], ["O", 0.7643, 0.7985, 0.9023], ["Y", 0.3798, 0.1597, 0.6607], ["O", 0.3339, 0.4309, 0.8759], ["O", 0.2797, 0.1651, 0.8876], ["O", 0.0882, 0.426, 0.4931], ["O", 0.6398, 0.1372, 0.9838], ["Ga", 0.3749, 0.8874, 0.9244], ["O", 0.9195, 0.8478, 0.7624], ["O", 0.8071, 0.0888, 0.8782], ["O", 0.3729, 0.0658, 0.8098], ["O", 0.3045, 0.4725, 0.9607], ["O", 0.2199, 0.2567, 0.8009], ["O", 0.4835, 0.6526, 0.6333], ["O", 0.7515, 0.0518, 0.8009], ["Ga", 0.4434, 0.1551, 0.9019], ["O", 0.2504, 0.1941, 0.4806], ["O", 0.132, 0.5885, 0.5575], ["Ga", 0.6124, 0.0495, 0.6977], ["Y", 0.7945, 0.0249, 0.4958], ["O", 0.6968, 0.7076, 0.4701], ["Ga", 0.8482, 0.4035, 0.7767], ["O", 0.5576, 0.976, 0.4862], ["Ga", 0.0381, 0.4431, 0.5547], ["O", 0.4477, 0.7498, 0.9489], ["Ga", 0.3139, 0.304, 0.5836], ["O", 0.1089, 0.9181, 0.7106], ["Ga", 0.1298, 0.9721, 0.6172], ["Ga", 0.0601, 0.2602, 0.6254], ["O", 0.9907, 0.1188, 0.7711], ["Ga", 0.3345, 0.7057, 0.6081], ["O", 0.0443, 0.6879, 0.676], ["Ga", 0.4095, 0.9069, 0.8226], ["O", 0.5575, 0.1819, 0.857], ["O", 0.9899, 0.3035, 0.9542], ["O", 0.3962, 0.362, 0.6351], ["O", 0.1445, 0.2919, 0.5698], ["O", 0.6476, 0.353, 0.5459], ["Y", 0.8036, 0.0009, 0.6036], ["O", 0.4647, 0.2736, 0.9462], ["O", 0.8454, 0.889, 0.5423], ["Y", 0.1029, 0.1263, 0.521], ["O", 0.0202, 0.4385, 0.6183], ["Y", 0.4823, 0.5008, 0.9129], ["Y", 0.5329, 0.7497, 0.511], ["Y", 0.8119, 0.2891, 0.6612], ["Ga", 0.8624, 0.6701, 0.9197], ["Ga", 0.6464, 0.7654, 0.863], ["O", 0.1172, 0.954, 0.5588], ["O", 0.727, 0.1119, 0.6616], ["O", 0.129, 0.6248, 0.989], ["Ga", 0.9015, 0.133, 0.8251], ["O", 0.6941, 0.4594, 0.6404], ["O", 0.6471, 0.6257, 0.5549], ["O", 0.5658, 0.9108, 0.8483], ["O", 0.768, 0.545, 0.7888], ["Y", 0.9013, 0.8272, 0.6871], ["Ga", 0.6487, 0.3236, 0.8437], ["O", 0.6112, 0.613, 0.9806], ["O", 0.8697, 0.4303, 0.5494], ["Ga", 0.1829, 0.7835, 0.6858]]}, "structure_after_r2scan": {"lattice_angstrom": [[10.88, 0.0, 0.0], [0.0, 10.88, 0.0], [0.0, 0.0, 31.392]], "sites_fractional": [["Si", 0.981, 0.9586, 0.4285], ["Si", 0.2775, 0.2613, 0.4365], ["Si", 0.9877, 0.4778, 0.4543], ["Si", 0.2663, 0.7618, 0.4341], ["Si", 0.4905, 0.9574, 0.438], ["Si", 0.7646, 0.2721, 0.4341], ["Si", 0.4716, 0.4877, 0.4328], ["Si", 0.7651, 0.7531, 0.4265], ["Si", 0.1205, 0.372, 0.3983], ["Si", 0.3871, 0.1183, 0.3953], ["Si", 0.1316, 0.8679, 0.3875], ["Si", 0.3667, 0.6215, 0.388], ["Si", 0.6271, 0.382, 0.3912], ["Si", 0.8782, 0.1253, 0.3926], ["Si", 0.6229, 0.8673, 0.3875], ["Si", 0.891, 0.6105, 0.3925], ["Si", 0.0035, 0.2517, 0.3488], ["Si", 0.2547, 0.0042, 0.3478], ["Si", 0.9991, 0.7436, 0.3463], ["Si", 0.2396, 0.4924, 0.3479], ["Si", 0.5029, 0.2482, 0.3484], ["Si", 0.749, 0.0023, 0.3474], ["Si", 0.4957, 0.7453, 0.3453], ["Si", 0.7535, 0.505, 0.347], ["Si", 0.125, 0.125, 0.3033], ["Si", 0.375, 0.375, 0.3033], ["Si", 0.125, 0.625, 0.3033], ["Si", 0.375, 0.875, 0.3033], ["Si", 0.625, 0.125, 0.3033], ["Si", 0.875, 0.375, 0.3033], ["Si", 0.625, 0.625, 0.3033], ["Si", 0.875, 0.875, 0.3033], ["Si", 0.0, 0.0, 0.2599], ["Si", 0.25, 0.25, 0.2599], ["Si", 0.0, 0.5, 0.2599], ["Si", 0.25, 0.75, 0.2599], ["Si", 0.5, 0.0, 0.2599], ["Si", 0.75, 0.25, 0.2599], ["Si", 0.5, 0.5, 0.2599], ["Si", 0.75, 0.75, 0.2599], ["Si", 0.125, 0.375, 0.2166], ["Si", 0.375, 0.125, 0.2166], ["Si", 0.125, 0.875, 0.2166], ["Si", 0.375, 0.625, 0.2166], ["Si", 0.625, 0.375, 0.2166], ["Si", 0.875, 0.125, 0.2166], ["Si", 0.625, 0.875, 0.2166], ["Si", 0.875, 0.625, 0.2166], ["Si", 0.0, 0.25, 0.1733], ["Si", 0.25, 0.0, 0.1733], ["Si", 0.0, 0.75, 0.1733], ["Si", 0.25, 0.5, 0.1733], ["Si", 0.5, 0.25, 0.1733], ["Si", 0.75, 0.0, 0.1733], ["Si", 0.5, 0.75, 0.1733], ["Si", 0.75, 0.5, 0.1733], ["Si", 0.125, 0.125, 0.13], ["Si", 0.375, 0.375, 0.13], ["Si", 0.125, 0.625, 0.13], ["Si", 0.375, 0.875, 0.13], ["Si", 0.625, 0.125, 0.13], ["Si", 0.875, 0.375, 0.13], ["Si", 0.625, 0.625, 0.13], ["Si", 0.875, 0.875, 0.13], ["Si", 0.9957, 0.0016, 0.0872], ["Si", 0.2545, 0.2481, 0.0852], ["Si", 0.9983, 0.4988, 0.0866], ["Si", 0.2483, 0.755, 0.0865], ["Si", 0.4992, 0.997, 0.084], ["Si", 0.7477, 0.2568, 0.0859], ["Si", 0.5015, 0.4982, 0.0852], ["Si", 0.7468, 0.7563, 0.0857], ["Si", 0.1286, 0.3768, 0.0436], ["Si", 0.3762, 0.1215, 0.0383], ["Si", 0.1168, 0.8771, 0.0431], ["Si", 0.3769, 0.6303, 0.0448], ["Si", 0.6251, 0.3759, 0.0375], ["Si", 0.8759, 0.1331, 0.0449], ["Si", 0.6249, 0.8764, 0.0375], ["Si", 0.8743, 0.6303, 0.0445], ["Si", 0.0209, 0.2358, 0.0005], ["Si", 0.2184, 0.0167, 0.9989], ["Si", 0.0227, 0.724, 1.0], ["Si", 0.2376, 0.5238, 0.0026], ["Si", 0.5233, 0.2247, 0.9936], ["Si", 0.7404, 0.0294, 0.0005], ["Si", 0.5129, 0.7248, 0.9964], ["Si", 0.7343, 0.5326, 0.999], ["Y", 0.5324, 0.4772, 0.5895], ["Y", 0.91, 0.6644, 0.8151], ["Ga", 0.0756, 0.5877, 0.6201], ["O", 0.1714, 0.931, 0.8045], ["Y", 0.5717, 0.7793, 0.6777], ["O", 0.4136, 0.1581, 0.5831], ["O", 0.7811, 0.3788, 0.7214], ["O", 0.073, 0.3789, 0.8771], ["O", 0.3933, 0.3947, 0.5444], ["O", 0.6666, 0.3921, 0.8929], ["O", 0.1291, 0.135, 0.9837], ["O", 0.9125, 0.17, 0.5136], ["O", 0.7614, 0.6628, 0.6856], ["Ga", 0.7537, 0.8891, 0.7768], ["Ga", 0.8109, 0.2578, 0.5511], ["Ga", 0.0514, 0.9456, 0.7639], ["Y", 0.2005, 0.3165, 0.9228], ["O", 0.2018, 0.7051, 0.4765], ["O", 0.6818, 0.2051, 0.4707], ["O", 0.8973, 0.5684, 0.8753], ["Y", 0.5598, 0.5672, 0.7928], ["O", 0.0032, 0.2552, 0.6802], ["Y", 0.1909, 0.4385, 0.8261], ["O", 0.2375, 0.9379, 0.9555], ["Y", 0.9342, 0.9464, 0.909], ["O", 0.425, 0.7583, 0.7904], ["O", 0.0183, 0.4121, 0.7754], ["O", 0.493, 0.5631, 0.4783], ["Ga", 0.2926, 0.665, 0.7737], ["O", 0.9018, 0.1985, 0.601], ["O", 0.9975, 0.8053, 0.8616], ["O", 0.2399, 0.8306, 0.6326], ["O", 0.9672, 0.7613, 0.9529], ["O", 0.8555, 0.3833, 0.4555], ["Ga", 0.2071, 0.1023, 0.8357], ["Y", 0.1005, 0.2584, 0.7397], ["Y", 0.7771, 0.6477, 0.6104], ["O", 0.0288, 0.9728, 0.4773], ["O", 0.1846, 0.1193, 0.6345], ["O", 0.3439, 0.5014, 0.7746], ["O", 0.719, 0.7536, 0.8096], ["O", 0.8574, 0.8704, 0.4416], ["Ga", 0.1554, 0.8065, 0.8448], ["O", 0.8142, 0.5218, 0.9541], ["O", 0.4847, 0.0027, 0.9241], ["O", 0.385, 0.6751, 0.5528], ["O", 0.545, 0.559, 0.7188], ["O", 0.6897, 0.905, 0.7229], ["Y", 0.416, 0.2353, 0.7738], ["O", 0.5129, 0.1643, 0.7184], ["O", 0.5573, 0.3653, 0.7992], ["O", 0.9708, 0.9405, 0.6365], ["O", 0.2876, 0.6813, 0.7158], ["Ga", 0.6619, 0.0364, 0.8554], ["Y", 0.0121, 0.779, 0.5287], ["O", 0.9337, 0.5942, 0.486], ["O", 0.388, 0.8463, 0.4523], ["O", 0.0432, 0.0867, 0.8583], ["O", 0.2409, 0.5809, 0.6389], ["O", 0.6985, 0.1106, 0.5534], ["O", 0.5469, 0.6176, 0.8634], ["O", 0.8208, 0.2844, 0.8238], ["O", 0.8309, 0.9851, 0.9639], ["O", 0.4896, 0.9639, 0.668], ["Y", 0.3579, 0.49, 0.6919], ["O", 0.3057, 0.8436, 0.8707], ["O", 0.3693, 0.3825, 0.4501], ["O", 0.9559, 0.6843, 0.5888], ["O", 0.2935, 0.2897, 0.7141], ["Y", 0.2771, 0.534, 0.5089], ["Y", 0.7487, 0.5163, 0.5037], ["Y", 0.5332, 0.1963, 0.5267], ["Y", 0.8797, 0.3816, 0.901], ["O", 0.7237, 0.832, 0.6326], ["O", 0.1567, 0.6601, 0.8112], ["Ga", 0.6961, 0.5118, 0.698], ["O", 0.7625, 0.7891, 0.9019], ["Y", 0.3817, 0.1511, 0.6594], ["O", 0.3331, 0.4176, 0.876], ["O", 0.28, 0.1576, 0.8879], ["O", 0.0909, 0.423, 0.4914], ["O", 0.6389, 0.1325, 0.9837], ["Ga", 0.3709, 0.8833, 0.9257], ["O", 0.9154, 0.835, 0.7641], ["O", 0.8098, 0.0779, 0.8785], ["O", 0.372, 0.0566, 0.8097], ["O", 0.3012, 0.4671, 0.9601], ["O", 0.2188, 0.2456, 0.8005], ["O", 0.4805, 0.6459, 0.6349], ["O", 0.7494, 0.0385, 0.8022], ["Ga", 0.4439, 0.1489, 0.9025], ["O", 0.2531, 0.1895, 0.4811], ["O", 0.142, 0.5704, 0.5588], ["Ga", 0.6155, 0.046, 0.6974], ["Y", 0.7858, 0.0215, 0.4945], ["O", 0.6991, 0.705, 0.4706], ["Ga", 0.8489, 0.3942, 0.7759], ["O", 0.5604, 0.9717, 0.4852], ["Ga", 0.0418, 0.431, 0.5519], ["O", 0.4449, 0.7476, 0.9505], ["Ga", 0.3153, 0.2963, 0.583], ["O", 0.1008, 0.8968, 0.7111], ["Ga", 0.1288, 0.9617, 0.6166], ["Ga", 0.061, 0.2498, 0.6245], ["O", 0.9898, 0.1041, 0.7707], ["Ga", 0.3326, 0.6952, 0.6083], ["O", 0.0324, 0.678, 0.6713], ["Ga", 0.4074, 0.8976, 0.8235], ["O", 0.5602, 0.1714, 0.8581], ["O", 0.9866, 0.2982, 0.9549], ["O", 0.3934, 0.3585, 0.634], ["O", 0.1471, 0.2814, 0.5693], ["O", 0.6496, 0.3522, 0.5466], ["Y", 0.804, 0.9968, 0.6023], ["O", 0.4656, 0.2692, 0.9465], ["O", 0.8425, 0.8876, 0.5412], ["Y", 0.1033, 0.1159, 0.5198], ["O", 0.0173, 0.4264, 0.6172], ["Y", 0.4807, 0.4859, 0.9132], ["Y", 0.5339, 0.7433, 0.5099], ["Y", 0.815, 0.2868, 0.6592], ["Ga", 0.8601, 0.6636, 0.9214], ["Ga", 0.6408, 0.7548, 0.8643], ["O", 0.1167, 0.9452, 0.5585], ["O", 0.7282, 0.1095, 0.6607], ["O", 0.1293, 0.6221, 0.9884], ["Ga", 0.9012, 0.1214, 0.825], ["O", 0.6937, 0.4569, 0.6394], ["O", 0.6515, 0.6225, 0.5551], ["O", 0.5625, 0.9013, 0.8502], ["O", 0.7692, 0.5332, 0.7908], ["Y", 0.8992, 0.8227, 0.6876], ["Ga", 0.6511, 0.3118, 0.8431], ["O", 0.6118, 0.6131, 0.982], ["O", 0.8741, 0.4193, 0.5475], ["Ga", 0.1754, 0.7639, 0.6841]]}, "definitions": "The barrier for holes is the channel's valence edge less the insulator's, and that for electrons is the insulator's conduction edge less the channel's. By our own rule, the glass's valence edge passes over one filled level for every 20 anions, which in oxides usually puts it 0.2 to 0.7 eV under the highest, and with nitrogen can put it further. Its conduction edge passes over up to as many empty levels that are spread over fewer than ten atoms.", "run_times": ["r²SCAN and HSE06 on the channel's crystal in our DFT code (8 atoms): 26 s on 16 vCPUs (Intel Xeon).", "melt, quench and vibrations of the glass with PET-MAD, 6 runs (110 atoms): 2,255 to 2,352 s each on 4 vCPUs (AMD EPYC).", "r²SCAN relaxation of the glass in our DFT code, 6 runs (110 atoms): 158 to 882 s each on 16 vCPUs (AMD EPYC, Intel Xeon).", "levels of the glass in our DFT code, once with HSE06 and twice with dielectric-dependent PBE0, 6 runs (110 atoms): 280 to 1,529 s each on 16 vCPUs (AMD EPYC, Intel Xeon).", "melt and quench of the insulator on the channel with PET-MAD, 10 runs (224 atoms): 629 to 1,837 s each on 16 vCPUs (AMD EPYC, Intel Xeon).", "r²SCAN relaxation of the stack in our DFT code, 10 runs (224 atoms): 100 to 300 s each on 16 vCPUs (AMD EPYC, Intel Xeon)."]}